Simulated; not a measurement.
{"formula": "Y3Pt2AuIn3", "space_group": "P-62m", "property": "orbital make-up of the electronic states", "method": {"name": "r²SCAN, with Löwdin's projections of the states", "program": "our DFT code", "known_error": "In our tests on 61 crystals, our DFT code and VASP agreed within 0.05 eV on a centre and 1 point on a share nine times in ten, but another choice of orbitals often changes a share by 10 to 60% of itself, and typically moves a centre by 0.1 eV, or by 0.3 for an early metal's d and 0.7 for a metal's p."}, "notes": ["Our DFT code projects the states on free atoms' orbitals, made orthogonal by Löwdin's method, and our own script averages over energy, so counts and shares are approximate.", "A shell's centre is the mean energy of the middle 80% of its filled states, over all its element's atoms, and its marks are the means around their 10% and 90% points. Its count includes its share of the bonds, so a formally empty shell has one too.", "Energies are from the Fermi level, and states are counted down to −12 eV, or −17 for Y 4d, In 5s and In 5p. A shell may have gaps between its marks, so its centre is a mean and needn't be a level. Weight in a distant band can pull a mark far out, and the centre too.", "Densities of states are of both spins, and are converged to about 5%, except beside narrow peaks and in dips. Those at the Fermi level are averaged over about 0.1 eV, so beside a steep edge they take in its tail.", "The rest of the states lies in shells that aren't named, such as most elements' outer s, or in no orbital, as between the atoms. Most metals' empty p shells aren't projected on, so their neighbours' counts and shares take in part of that weight.", "The d shell of Y is wide enough to take in part of the neighbours' states, so its weight in the filled states and at the Fermi level can be too high.", "These states are calculated without spin–orbit coupling, which would split Au 5d, In 5p and Pt 5d."], "values": {"filled_shells": {"Y 4d": {"electrons_per_atom": 2.0, "centre_eV": -2.5, "lower_mark_eV": -5.8, "upper_mark_eV": -0.2}, "Pt 5d": {"electrons_per_atom": 9.0, "centre_eV": -3.3, "lower_mark_eV": -4.1, "upper_mark_eV": -2.2}, "Au 5d": {"electrons_per_atom": 9.5, "centre_eV": -5.25, "lower_mark_eV": -6.3, "upper_mark_eV": -4.2}, "In 5s": {"electrons_per_atom": 1.2, "centre_eV": -5.93, "lower_mark_eV": -8.1, "upper_mark_eV": -1.9}, "In 5p": {"electrons_per_atom": 2.3, "centre_eV": -2.65, "lower_mark_eV": -6.1, "upper_mark_eV": -0.3}}, "states_at_the_fermi_level_per_eV_per_atom": 0.48, "mean_states_per_eV_per_atom_in_ranges_from_the_fermi_level": {"−1.5 to 0 eV": 0.51, "−0.3 to 0 eV": 0.66, "0 to 0.3 eV": 0.36, "0 to 1.5 eV": 0.35}, "shares_at_the_fermi_level_percent": {"Y 4d": 44, "In 5p": 33, "Pt 5d": 8, "In 5s": 2, "Au 5d": 1, "the rest": 12}, "states_at_the_fermi_level_per_eV_per_atom_of_its_element": {"Y 4d": 0.64, "Pt 5d": 0.17, "Au 5d": 0.06, "In 5s": 0.023, "In 5p": 0.47}}, "structure": {"cell": {"a": 7.754, "c": 3.8}, "sites": [["Y", "3f", 0.4073, 0, 0], ["Pt", "2d", "1/3", "2/3", 0.5], ["Au", "1a", 0, 0, 0], ["In", "3g", 0.7312, 0, 0.5]], "relaxed_in": "r²SCAN", "starting_structure": "a calculated one from the Open Quantum Materials Database"}, "ground_state": {"method": "r²SCAN", "program": "our DFT code", "energy_above_hull_meV_per_atom": 7, "magnetic_order": "none"}, "notes_on_the_results": {"notes": ["Within 1.5 eV of the Fermi level the density of states, per eV and atom and averaged over about 0.1 eV, is highest (0.70) at −0.20 eV. It stays above half of that from −0.97 to +0.18 eV. Within 1.5 eV of the Fermi level it is lowest (0.21) at +0.80 eV."]}, "run_times": {"this_property": ["Our DFT code, r²SCAN single point with density of states (9 atoms, 324 k-points, 1,700-point k-mesh for the density of states): 27 s on 16 vCPUs (AMD EPYC)."]}}